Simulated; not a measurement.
{"reaction": "WBr6 + NH3 → WBr5(NH2) + HBr", "what": "Exchange of Br in tungsten hexabromide with NH3, in the gas", "ligands": {"NH2": "amido"}, "about": "Each species is calculated as one uncharged molecule in vacuum, in its lowest form found, whatever its form in a real solid, liquid or vapour. Molecules are chosen to fill series, and some have never been made.", "series": ["Exchange of X in WX6 with NH3, in the gas", "Exchange of Br in WBr6 with a co-reactant, in the gas"], "method": {"program": "The DFT code, in Gaussian basis sets, with all electrons and scalar relativity (X2C).", "structures": "Shapes, conformers and spins were searched with the learned potential OrbMol-v2. The lowest few of each spin were then relaxed in PBE0-D3(BJ), which also gave the harmonic vibrations. That used x2c-TZVPPall on C and H, and the energies' basis on other atoms.", "energies": "Single points on those structures, each with a search for lower electronic states, in x2c-TZVPPall (quadruple zeta from K on) with added diffuse functions, and with no counterpoise correction. Open shells are unrestricted, and so is a singlet where that lowers it. Each species has the spin that is lowest in ωB97M-V, which is the main method. ωB97M(2) is a double hybrid.", "CCSD(T)": "On restricted Hartree–Fock orbitals, in x2c-TZVPPall, plus MP2's change on going to x2c-QZVPPall with added diffuse functions. Hf to Hg instead have cc-pwCVTZ-PP and cc-pwCVQZ-PP, with core potentials. The valence is correlated, with any shells just under it, and the rest is frozen. It isn't extrapolated to a complete basis.", "thermal_terms": "An ideal gas at 1 bar, of rigid rotors with PBE0-D3(BJ)'s unscaled harmonic vibrations. The entropy of modes under about 100 cm⁻¹ is damped by Grimme's formula. Only one conformer counts, so entropies and free energies of floppy molecules are rough. All the methods share these terms, and the spin–orbit shift.", "charges_and_bond_orders": "Intrinsic charges and spin populations come from the DFT code's own form of intrinsic atomic orbitals, and bond orders are Wiberg–Mayer indices in similar orbitals.", "spin_orbit_coupling": "Its shift is that of self-consistent two-component PBE0, in a triple-zeta basis with spin–orbit core potentials on heavy atoms. A light degenerate radical has its first-order lowering instead, and a free F, Cl or Br atom has its hydride's shift plus that lowering (an atom's from the DFT code's built-in PBE atom)."}, "check_against_measurements": "This reaction counts as unchecked, as the check had too few cases like it. On 30 measured exchange enthalpies (nearly all the mean, per ligand, of replacing all of a centre's halides, methyls or hydrides with HF or water), ωB97M-V is off by a mean of 5 kJ/mol (11%), and passes the marks that were set beforehand.", "check_of_the_search": "Of 139 random reactions that were searched again, with 2.5 times the effort and other random starts, 0 of 263 species and 2 of 32 saddles came out over 4 kJ/mol lower. The largest fall in a barrier was 41 kJ/mol (13%). The reaction enthalpies moved by a mean of 0.1 kJ/mol (0.04%). That leaves out 1 whose repeat hadn't ended.", "products_less_reactants": {"enthalpy_at_298_K_kJ_per_mol": {"ωB97M-V": -9.1, "PBE0-D3(BJ)": 9.4, "r²SCAN-D4": 11.8, "ωB97M(2)": 1.5, "CCSD(T)": -7.5}, "agreement": "The 5 values disagree on its sign. They span 21 kJ/mol, or 230% of ωB97M-V's.", "its_parts_kJ_per_mol": {"ωB97M-V electronic energy": -0.8, "spin–orbit shift": 0.7, "PBE0-D3(BJ) zero-point energy": -7.0, "heating to 298 K": -1.9}, "PBE0-D3(BJ)_entropy_at_298_K_J_per_mol_K": 16, "ωB97M-V_Gibbs_energy_at_1_bar_kJ_per_mol": {"298 K": -14, "500 K": -18, "700 K": -23}, "D3(BJ)_dispersion's_part_of_PBE0's_value_kJ_per_mol": 2.5}, "barrier": {"path": "One step, in the reactant's spin, in which one molecule of the co-reactant binds to the centre, and passes a hydrogen to the leaving ligand's donor atom. No other mechanism was searched, and one may be faster. Any complex of the two reactants isn't calculated here. Where a Lewis acid meets a base such as NH3 or H2O, the barrier from their complex can be higher by 100 kJ/mol or more.", "no_result": "In 48 tries the learned potential OrbMol-v2 found no saddle point that joins these reactants and products. That doesn't show that there is none."}, "species": [{"species": "WBr6", "name": "tungsten hexabromide", "formula": "Br6W", "spin": "singlet", "starts_relaxed": {"by the learned potential": 16, "by DFT, until clearly higher": 3}, "in_PBE0-D3(BJ)": {"bonds_to_the_centre": [{"ligand": "Br", "count": 6, "distances_Å": {"W–Br": 2.445}, "bond_order": 0.96, "relaxed_force_constant_N_per_m": 169, "ligand's_intrinsic_charge_e": -0.18}], "angles_degrees": {"Br–W–Br": [90, 180]}, "centre's_charge_e": {"intrinsic": 1.11, "Bader": 2.21}, "dipole_moment_D": 0.0, "highest_filled_level_eV": -8.17, "orbital_gap_eV": 3.1, "zero_point_energy_kJ_per_mol": 13.4, "entropy_at_298_K_J_per_mol_K": 474, "strongest_harmonic_infrared_bands_[cm⁻¹,km/mol]": [[114, 36], [249, 329]], "atoms_Å": "W 0.000 0.000 0.000; Br -1.670 -1.709 -0.521; Br 1.632 -1.170 -1.395; Br 1.670 1.708 0.521; Br -1.632 1.170 1.396; Br 0.726 -1.301 1.939; Br -0.726 1.301 -1.940"}}, {"species": "NH3", "name": "ammonia", "formula": "H3N", "smiles": "N", "spin": "singlet"}, {"species": "WBr5(NH2)", "name": "amidopentabromotungsten", "formula": "H2Br5NW", "spin": "singlet", "starts_relaxed": {"by the learned potential": 24, "by DFT, until clearly higher": 1}, "in_PBE0-D3(BJ)": {"bonds_to_the_centre": [{"ligand": "Br", "count": 2, "distances_Å": {"W–Br": 2.444}, "bond_order": 0.94, "relaxed_force_constant_N_per_m": 158, "ligand's_intrinsic_charge_e": -0.2}, {"ligand": "Br", "count": 3, "distances_Å": {"W–Br": 2.467}, "bond_order": 0.89, "relaxed_force_constant_N_per_m": 150, "ligand's_intrinsic_charge_e": -0.25}, {"ligand": "NH2", "count": 1, "distances_Å": {"W–N": 1.937}, "bond_order": 1.15, "relaxed_force_constant_N_per_m": 386, "ligand's_intrinsic_charge_e": -0.08}], "angles_degrees": {"Br–W–Br": [85, 90, 91, 96, 98, 166, 170], "Br–W–N": [82, 83, 95, 178]}, "centre's_charge_e": {"intrinsic": 1.23, "Bader": 2.33}, "dipole_moment_D": 3.12, "highest_filled_level_eV": -7.65, "orbital_gap_eV": 2.9, "zero_point_energy_kJ_per_mol": 81.1, "entropy_at_298_K_J_per_mol_K": 484, "strongest_harmonic_infrared_bands_[cm⁻¹,km/mol]": [[239, 194], [683, 48], [692, 81], [1550, 101], [3557, 73]], "atoms_Å": "W 0.000 0.000 0.000; Br -0.871 2.233 0.481; Br -2.287 -0.906 -0.184; Br 0.895 -2.269 0.126; Br -0.116 0.200 -2.460; Br 2.286 0.894 -0.251; N 0.071 -0.109 1.933; H 0.397 -0.920 2.439; H -0.214 0.636 2.553"}}, {"species": "HBr", "name": "hydrogen bromide", "formula": "HBr", "smiles": "Br", "spin": "singlet"}], "run_times": ["search over shapes, conformers and spins, with the learned potential OrbMol-v2, 4 runs (2 to 9 atoms): 10 to 57 s each on 4 vCPUs (AMD EPYC).", "PBE0-D3(BJ) relaxations and vibrations, in the DFT code, 2 runs (7 to 9 atoms): 1,327 to 1,595 s each on 8 vCPUs (AMD EPYC).", "single points in four functionals, with PBE0's charges and bond orders, in the DFT code, 2 runs (7 to 9 atoms): 395 to 629 s each on 8 vCPUs (AMD EPYC).", "PBE0-D3(BJ) relaxations and vibrations, in the DFT code, 2 runs (2 to 4 atoms): 6 to 7 s each on 4 vCPUs (AMD EPYC).", "single points in four functionals, with PBE0's charges and bond orders, in the DFT code, 2 runs (2 to 4 atoms): 10 to 15 s each on 4 vCPUs (AMD EPYC).", "PBE0 single points without and with spin–orbit coupling, in the DFT code, 2 runs (7 to 9 atoms): 35 to 57 s each on 8 vCPUs (AMD EPYC).", "CCSD(T) in a triple-zeta basis, and MP2 in a quadruple-zeta one, in the DFT code, 2 runs (7 to 9 atoms): 25 to 28 s each on one H200.", "PBE0 single points without and with spin–orbit coupling, in the DFT code, 2 runs (2 to 4 atoms): 3 s each on 4 vCPUs (AMD EPYC).", "CCSD(T) in a triple-zeta basis, and MP2 in a quadruple-zeta one, in the DFT code, 2 runs (2 to 4 atoms): 3 s each on 4 vCPUs (AMD EPYC).", "search for the saddle point, with the learned potential OrbMol-v2 (11 atoms): 457 s on 4 vCPUs (AMD EPYC)."]}